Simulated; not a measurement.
{"formula": "PbCO3", "space_group": "Pnma", "property": "point defect", "of": {"defect": "La on Pb's site"}, "method": {"name": "r²SCAN supercell at one k-point, searched from several starting structures in PBEsol, corrected for its size, and set against HSE06's band edges", "program": "VASP 6.6.1, with our DFT code for the band edges and the permittivity, and pydefect 0.10.1 for the correction"}, "notes": ["Charges from +1 to −1 were calculated, in a supercell of 80 atoms whose images lie 10.5 Å apart. There, at one mean-value k-point, away from Γ, VASP relaxed eleven defect structures with PBEsol, and then, with r²SCAN, the best at each charge that the defect held. A relaxation stops, often at its first step in the second functional, once it is predicted to gain under 4 meV more in the first or 8 meV in the second, and that gain is counted. One that runs out of steps may have up to 50 meV left. The size correction (after Kumagai and Oba) uses a static permittivity of 20 to 34 by axis.", "Where La has a partly filled d or f shell, its levels are less sure, since r²SCAN misplaces such a shell.", "This La has its usual valence at a charge of +1, so at −1 the last electrons may be trapped on the host's atoms beside it. Only the nearest neighbours are listed, so longer bonds may be left out. In such a compound of Pb, HSE06's gap may be too wide as well as too narrow, and the levels' depths err with it. The edges' error also passes into the formation energies of charged states, and of those with a shallow or localised carrier.", "The remaining notes are on the crystal's structure and ground state.", "The gap in r²SCAN is typically 20 to 30% too narrow, by our tests.", "With spin–orbit coupling a gap in r²SCAN is usually too narrow, so it needn't be nearer the real one than the gap without."], "values": {"host_band_gap_eV": 4.63, "stable_charges": [1, -1], "transition_levels": [{"charges": "+1/-1", "above_valence_band_eV": 3.81, "below_conduction_band_eV": 0.82}], "formation_energy_with_fermi_level_at_valence_band_top_eV": {"+1": -2.89, "-1": 4.72}, "formation_energy_with_fermi_level_in_mid_gap_eV": -0.57, "growth_for_these_energies": {"favours_the_defect": "most", "chemical_potentials_from_elements_at_0_K_eV": {"La": -6.27, "Pb": -0.2}, "in_equilibrium_with": ["elemental C", "solid Pb₂O(CO₃) from the Materials Project", "solid La₂(CO₃)₃ from our own calculations"]}}, "structure": {"cell": {"a": 6.094, "b": 5.189, "c": 8.529}, "sites": [["Pb", "4c", 0.2459, 0.25, 0.0831], ["C", "4c", 0.0886, 0.25, 0.7397], ["O", "4c", 0.097, 0.25, 0.5888], ["O", "8d", 0.0906, 0.0351, 0.8155]], "relaxed_in": "r²SCAN", "starting_structure": "a calculated one from the Materials Project"}, "ground_state": {"method": "r²SCAN", "program": "our DFT code", "energy_above_hull_meV_per_atom": 0, "magnetic_order": "none"}, "notes_on_the_results": {"notes": ["Aligned by the mean electrostatic potential, HSE06's valence-band top lies 0.52 eV below r²SCAN's, and its conduction-band bottom 0.30 eV above r²SCAN's, whose gap is 3.81 eV with the supercell's settings. These values leave out spin–orbit coupling, which narrows the ground state's gap by 0.27 eV. Unless it is said below, a deep level stays put while those edges move, so its depth changes by that edge's shift.", "The level (+1/−1) takes more than one electron at once (negative U), and there the charge 0 lies 0.46 eV higher with its electron self-trapped (and its self-interaction taken out).", "At a charge of +1, it has 9 O at 2.49 to 2.66 Å and 3 C at 3.01 Å, where Pb had 9 O at 2.59 to 2.77 Å and 3 C at 3.09 Å. At a charge of −1, it has 9 O at 2.48 to 2.67 Å and 3 C at 3.02 to 3.12 Å, where Pb had 9 O at 2.59 to 2.77 Å and 3 C at 3.09 Å, and 2 C atoms have moved 0.7 to 0.8 Å off their sites.", "The following capture's numbers are only for information, and aren't settled, since one of its two states is never stable. At a charge of 0 the defect can capture a hole from the valence-band top, which frees 4.27 eV. The atoms then move, by 5.3 amu^½ Å in mass-weighted distance, and give 2.33 eV to phonons, so the emission peaks at 1.94 eV. Of that relaxation, 0.41 eV is the correction for the cell's size, mostly for the ions' polarisation beyond it. The motion and its forces are only those within the cell. By the forces that set off that motion, the phonons' mean energy is 93 meV, and so the Huang–Rhys factor is 25. That makes the band 1.10 eV wide at half its height in the cold, and 1.13 eV at 300 K. The two states' parabolas cross 0.40 eV up, which is the classical barrier to capture without light. Any error in HSE06's gap passes into these energies. This capture is at the level (+1/0), 4.27 eV above the valence-band top and 0.36 eV below the conduction-band bottom. That isn't among the levels above, since the state at a charge of 0 misses being stable by 0.46 eV where it comes nearest. In that state the electron traps itself. 41% of its orbital is on one C, with 46% in all on three O nearby. The C's 3 bonds to O, of 1.29 Å, lengthen by 0.08 Å. The C moves 0.34 Å out of the plane of those three.", "With the Fermi level at the valence-band top, the formation energy is 1.38 eV at a charge of 0. By these runs that charge is never stable.", "O₂ is taken as no richer than at 1000 K and 1 bar, and all else is at 0 K. With the Fermi level less than 2.89 eV above the valence-band top its energy is below zero, so it would form until it had pushed the Fermi level back.", "The remaining notes are on the crystal's structure and ground state.", "The crystal's relaxation began in space group P2_1/c with 20 atoms in the primitive cell, and ended within 0.03 Å of the higher symmetry of space group Pnma."], "on_the_method": {"known_error": "Twenty donors' levels were 0.15 eV from measured ones on average, but the seven deeper than 0.1 eV were 0.4 off and the worst 1.4; formation energies were 0.5 eV off for Schottky and Frenkel pairs, nearly all in halides, and a like calculation of neutral oxygen vacancies was 0.8 eV off."}}, "run_times": {"this_property": ["Our DFT code, r²SCAN single point, 2 runs (20 atoms): 13 s (36 k-points) and 24 s (144 k-points) on 4 vCPUs (AMD EPYC).", "Our DFT code, HSE06 single point with band energies (20 atoms, 24 k-points, bands at 1 k-point): 44 s on 16 vCPUs (AMD EPYC).", "Our DFT code, r²SCAN single point with band energies (20 atoms, 90 k-points, bands at 4 k-points): 19 s on 4 vCPUs (AMD EPYC).", "Our DFT code, r²SCAN DFPT Γ-point phonons, permittivity and Born charges with their ground state (20 atoms, 36 k-points, further k-points of its own for the field's response): 36 s on 16 vCPUs (AMD EPYC).", "pydefect, finite-size charge corrections, 18 runs: 1 to 4 s each on 4 vCPUs (AMD EPYC), summing to 41 s.", "Its runs, timed or not, include those on the perfect crystal, and any on an element, but not those behind its hull of competing phases."]}}